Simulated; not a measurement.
{"formula": "CdGa4As4Se", "space_group": "R3m", "property": "point defect", "of": {"defect": "As on Se's site"}, "method": {"name": "HSE06 supercell at one k-point, with the atoms held where r²SCAN left them after a search in PBEsol, and corrected for its size", "program": "VASP 6.6.1, with our DFT code for the band gap and the permittivities, our DFT code for the step to the valence-band top, and pydefect 0.10.1 for the correction", "known_error": "This sort of defect wasn't checked systematically, but donors' levels deeper than 0.1 eV were 0.3 eV from measured ones on average, and anion vacancies' 0.5 eV. Any check of this hybrid's levels against measurement, here or in the notes, used r²SCAN's step from the supercell's highest filled level to the valence-band top. None was repeated with the hybrid's own step, which is used here. That step is calculated in our DFT code, and is taken to be the same in VASP."}, "notes": ["Charges from +1 to −1 were calculated, in a supercell of 70 atoms whose images lie 10.7 Å apart. There, at one mean-value k-point, away from Γ, VASP relaxed eight defect structures with PBEsol, and then, with r²SCAN, the best at each charge that the defect held. A relaxation stops, often at its first step in the second functional, once it is predicted to gain under 4 meV more in the first or 8 meV in the second, and that gain is counted. One that runs out of steps may have up to 50 meV left. The size correction (after Kumagai and Oba) uses a static permittivity of 13.3 to 13.4 by axis.", "Only the nearest neighbours are listed, so longer bonds may be left out."], "caution": "Some of these results are doubtful; see the notes after them.", "structure": {"cell": {"a": 4.042, "c": 50.452}, "sites": [["Cd", "3a", 0, 0, 0], ["Ga", "3a", 0, 0, 0.1964], ["Ga", "3a", 0, 0, 0.4004], ["Ga", "3a", 0, 0, 0.5941], ["Ga", "3a", 0, 0, 0.7984], ["As", "3a", 0, 0, 0.0513], ["As", "3a", 0, 0, 0.2453], ["As", "3a", 0, 0, 0.4493], ["As", "3a", 0, 0, 0.8473], ["Se", "3a", 0, 0, 0.6422]], "relaxed_in": "r²SCAN", "starting_structure": "a calculated one from the Materials Project"}, "values": {"host_band_gap_eV": 1.11, "stable_charges": [0, -1], "transition_levels": [{"charges": "0/-1", "above_valence_band_eV": null, "below_conduction_band_eV": null}]}, "ground_state": {"method": "r²SCAN", "program": "our DFT code", "energy_above_hull_meV_per_atom": 24, "magnetic_order": "none"}, "notes_on_the_results": {"notes": ["VASP then ran HSE06 on two of the defect's structures and on the perfect cell, with the atoms held. Those are the states that were stable in r²SCAN or might become so, and the hybrid hasn't tested any other charge. The valence-band top is the perfect cell's highest level, moved by HSE06's own step from its k-point to the true top, and the gap of 1.1 eV is HSE06's by our DFT code. The step from the perfect cell's highest filled level to the valence-band top is 0.24 eV, by two HSE06 runs in our DFT code on r²SCAN's structures: the perfect supercell at its one k-point, and the crystal's own cell on a k-mesh. Having only one k-point shifts that level, usually downwards through the exact exchange, and counting the step from it cancels that error.", "A carrier is widely spread in the hybrid. In so small a cell its exchange with itself and the size correction then make its level too deep, so that isn't settled. In our tests such acceptors came out 0.15 to 0.35 eV deeper than measured.", "As the Fermi level rises through the gap, the defect's charge goes from 0 to −1. (0/−1) isn't settled, and came out 0.18 eV above the valence-band top and 0.93 eV below the conduction-band bottom. No positive state was found to be stable in the gap.", "Counting from the valence-band top, the study from r²SCAN's energies, in the same gap, has (0/−1) shallow, about 0.036 eV from the valence-band top by a hydrogen-like model.", "At a charge of −1, it has 1 Ga at 2.36 Å and 3 Cd at 2.54 Å, where Se had 1 Ga at 2.43 Å and 3 Cd at 2.64 Å. At a charge of 0, with one unpaired electron, it has 1 Ga at 2.37 Å and 3 Cd at 2.57 Å, where Se had 1 Ga at 2.43 Å and 3 Cd at 2.64 Å.", "At a charge of 0 a carrier has a wide orbital, which in so small a cell gains up to 0.08 eV too much by exchange with itself, so it may be bound that much less.", "The remaining notes are on the crystal's structure and ground state.", "At its size, the gap in r²SCAN is typically 20 to 40% too narrow, by our tests, and can be under half the real one."]}, "run_times": {"this_property": ["Our DFT code, r²SCAN single point (10 atoms, 49 k-points): 10 s on 4 vCPUs (AMD EPYC).", "Our DFT code, HSE06 single point with band energies (10 atoms, 100 k-points, bands at 1 k-point): 60 min on 16 vCPUs (AMD EPYC).", "Our DFT code, r²SCAN single point with band energies (10 atoms, 100 k-points, bands at 4 k-points): 12 s on 4 vCPUs (AMD EPYC).", "Our DFT code, r²SCAN DFPT Γ-point phonons, permittivity and Born charges with their ground state (10 atoms, 196 k-points, further k-points of its own for the field's response): 2.5 min on 16 vCPUs (AMD EPYC).", "pydefect, finite-size charge corrections, 8 runs: 2 to 3 s each on 4 vCPUs (AMD EPYC), summing to 18 s.", "Our DFT code, HSE06 single point of the perfect supercell for the step to the valence-band top (70 atoms, 1 k-point): 22 s on 16 vCPUs (Intel Xeon).", "Our DFT code, HSE06 single point with band edges for the step to the valence-band top (10 atoms, 98 k-points): 14 s on 16 vCPUs (Intel Xeon).", "Its runs, timed or not, include those on the perfect crystal, and the semilocal search for the defect's structures."]}}